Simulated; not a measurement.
{"formula": "Na2UNpN4", "space_group": "P2/m", "property": "orbital make-up of the electronic states", "method": {"name": "r²SCAN, with Löwdin's projections of the states", "program": "our DFT code", "known_error": "In our tests on 61 crystals, our DFT code and VASP agreed within 0.05 eV on a centre and 1 point on a share nine times in ten, but another choice of orbitals often changes a share by 10 to 60% of itself, and typically moves a centre by 0.1 eV, or by 0.3 for an early metal's d and 0.7 for a metal's p."}, "notes": ["Our DFT code projects the states on free atoms' orbitals, made orthogonal by Löwdin's method, and our own script averages over energy, so counts and shares are approximate.", "A shell's centre is the mean energy of the middle 80% of its filled states, over all its element's atoms, and its marks are the means around their 10% and 90% points. Its count includes its share of the bonds, so a formally empty shell has one too.", "What a shell has below the lowest energy that is counted, as in the 2s bands of N, O and F, is left out, so its count can be short.", "Energies are from the valence-band top, and states are counted down to −12 eV. A shell may have gaps between its marks, so its centre is a mean and needn't be a level. Weight in a distant band can pull a mark far out, and the centre too.", "In reality the 5f states of U and Np are much changed by spin–orbit coupling and by correlation, which are left out, so their figures are only a rough guide.", "The shares of the highest filled and the lowest empty state are means over any states that are degenerate with them. Those within 0.3 eV can differ, since a flatter band nearby can outweigh that state.", "The rest of the states lies in shells that aren't named, such as most elements' outer s, or in no orbital, as between the atoms. Most metals' empty p shells aren't projected on, so their neighbours' counts and shares take in part of that weight.", "The d shells of U and Np are wide enough to take in part of the neighbours' states, so their weight in the filled states can be too high.", "The remaining notes are on the crystal's structure and ground state.", "A partly filled 5f shell has several states in r²SCAN, and a calculation can end in one that is up to 0.1 eV per atom above the lowest, with another gap and another ranking of the magnetic orders. In our tests against measurement, r²SCAN bound U₂N₃ too strongly, by 0.12 to 0.15 eV per atom, though it had UN's formation energy right.", "The ground state's moments on uranium and neptunium are the spins alone, without the orbital moments that spin–orbit coupling brings. The real moments on uranium and neptunium, and their order, may be quite different, or they may vanish.", "r²SCAN puts the filled 5f levels of uranium and neptunium too high and the empty ones too low, so the real gap may be much wider than r²SCAN's.", "With spin–orbit coupling a gap in r²SCAN is usually too narrow, so it needn't be nearer the real one than the gap without.", "r²SCAN can choose the wrong magnetic order, or give one to a crystal that really has none."], "structure": {"cell": {"a": 5.975, "b": 3.487, "c": 6.119, "beta": 110.55}, "sites": [["Na", "1a", 0, 0, 0], ["Na", "1f", 0, 0.5, 0.5], ["U", "1e", 0.5, 0.5, 0], ["Np", "1g", 0.5, 0, 0.5], ["N", "2m", 0.3136, 0, 0.7825], ["N", "2n", 0.3204, 0.5, 0.264]], "relaxed_in": "r²SCAN", "starting_structure": "a calculated one from the Alexandria database"}, "values": {"filled_shells": {"U 6d": {"electrons_per_atom": 1.9, "centre_eV": -3.81, "lower_mark_eV": -4.9, "upper_mark_eV": -2.3}, "U 5f": {"electrons_per_atom": 2.6, "centre_eV": -2.13, "lower_mark_eV": -3.7, "upper_mark_eV": -0.1}, "Np 6d": {"electrons_per_atom": 1.7, "centre_eV": -3.62, "lower_mark_eV": -4.8, "upper_mark_eV": -2.2}, "Np 5f": {"electrons_per_atom": 3.8, "centre_eV": -1.46, "lower_mark_eV": -3.2, "upper_mark_eV": -0.5}, "N 2p": {"electrons_per_atom": 3.8, "centre_eV": -3.1, "lower_mark_eV": -4.5, "upper_mark_eV": -1.9}}, "shares_within_0.3_eV_of_the_valence_band_top_percent": {"U 5f": 69, "Np 5f": 22, "N 2p": 5, "Np 6d": 2, "the rest": 2}, "shares_within_0.3_eV_of_the_conduction_band_bottom_percent": {"U 5f": 78, "Np 5f": 14, "N 2p": 5, "Np 6d": 2, "the rest": 2}, "shares_of_the_highest_filled_state_percent": {"U 5f": 80, "Np 5f": 12, "N 2p": 4, "Np 6d": 1, "the rest": 2}, "shares_of_the_lowest_empty_state_percent": {"U 5f": 85, "Np 5f": 10, "N 2p": 3, "Np 6d": 1, "the rest": 2}}, "ground_state": {"method": "r²SCAN", "program": "our DFT code", "energy_above_hull_meV_per_atom": 1, "magnetic_order": "antiferromagnetic"}, "run_times": {"this_property": ["Our DFT code, r²SCAN single point with density of states (16 atoms, 135 k-points, 768-point k-mesh for the density of states, spin-polarised): 6.1 min on 16 vCPUs (Intel Xeon)."]}}